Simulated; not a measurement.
{"formula": "AlGeO3", "space_group": "P-31m", "property": "relaxed structure and formation energy", "method": {"name": "r²SCAN", "program": "dft", "known_error": "On oxides and halides in our tests, it missed measured formation enthalpies by 0.07 eV per atom and volumes by 1% on average. Its competing phases and elements may have used one too. Put on one zero, their energies agreed within 0.13 meV per atom in nine of ten, but about one magnetic run in fifty ended in another state."}, "notes": ["A learned potential took the relaxation's first steps, and DFT finished it. No distortion of lower symmetry was looked for, except any that an order of spins or orbitals brings, so the crystal may be unstable against one.", "The hull is built from a list of measured and predicted phases of these elements, in the same method. Most of those were relaxed by a learned potential and then loosely by DFT, which in a few left the potential's cell as it was.", "The formation energy is relative to fcc Al, diamond Ge and O₂ molecules.", "Our list of phases has no other structure of this formula, so none was compared.", "The gap in r²SCAN is typically 20 to 30% too narrow, by our tests."], "values": {"formation_energy_eV_per_atom": -2.463, "energy_above_hull_meV_per_atom": 19, "cohesive_energy_eV_per_atom": 5.66, "band_gap_eV": 4.1, "gap_is_direct": true, "least_direct_gap_eV": 4.1, "density_g_per_cm3": 4.21, "volume_Å3_per_atom": 11.65, "magnetic_order": "none", "dimensions_of_bonding": 3, "is_polar": false, "nearest_neighbours_Å": {"Ge–O": 1.78, "Al–O": 1.89}, "neighbours": {"Al": "6 O at 1.89 Å [AlO₆ octahedron, angles 85 to 93°]", "Ge": "3 O at 1.78 Å and 1 Ge at 2.41 Å [GeO₃, with angles of 108°]", "O": "1 Ge at 1.78 Å and 2 Al at 1.89 Å"}, "shortest_distances_of_other_pairs_Å": {"Al–Al": 2.78, "Al–Ge": 3.25}, "lowest_mixture_of_other_formulas": [{"formula": "Al2GeO5", "space_group": "P-1", "share_of_atoms": 0.8, "formation_energy_eV_per_atom": -2.762, "structure_is_by_analogy": true}, {"formula": "GeO2", "space_group": "P4_2/mnm", "share_of_atoms": 0.15, "formation_energy_eV_per_atom": -1.818, "structure_is_from": "the Materials Project"}, {"formula": "Ge", "share_of_atoms": 0.05}], "energy_above_that_mixture_meV_per_atom": 19}, "structure": {"cell": {"a": 4.822, "c": 5.785}, "sites": [["Al", "2c", "1/3", "2/3", 0], ["Ge", "2e", 0, 0, 0.2916], ["O", "6k", 0.3446, 0, 0.1798]], "relaxed_in": "r²SCAN", "before_relaxation": {"source": "a calculated one from the Open Quantum Materials Database", "space_group": "P-31m", "cell": {"a": 4.842, "c": 5.751}, "sites": [["Al", "2c", "1/3", "2/3", 0], ["Ge", "2e", 0, 0, 0.292], ["O", "6k", 0.3471, 0, 0.1826]]}}, "notes_on_the_results": {"notes": ["Through its 6 O, Al shares edges with 3 Al, and corners with 6 Ge. Through its 3 O, Ge shares corners with 6 Al.", "The relaxed crystal is itself among the listed phases, one from OQMD.", "No moments survive from a start with parallel spins.", "The band gap is direct, at A."]}, "run_times": {"relaxation_and_ground_state": ["The learned potential PET-MAD, first guess at the structure, which DFT may not use (10 atoms): 9 s on 4 vCPUs (Intel Xeon).", "r²SCAN single point, 2 runs (10 atoms): 7 s (81 k-points, spin-polarised) and 8 s (448 k-points) on 4 vCPUs (AMD EPYC).", "r²SCAN relaxation (10 atoms, 81 k-points, 6 steps): 9 s on 4 vCPUs (AMD EPYC).", "r²SCAN single point with band energies, 2 runs (10 atoms, 81 k-points): 5 s (bands at 11 k-points) and 7 s (bands at 88 k-points) on 4 vCPUs (AMD EPYC).", "Together these used 3.0 vCPU-minutes."]}}